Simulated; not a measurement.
{"formula": "Cu3VTe2S2", "space_group": "Cmm2", "property": "dielectric response", "method": {"name": "r²SCAN perturbation theory, at 0 K", "program": "dft", "known_error": "In our tests against measurements, in r²SCAN, electronic permittivities over 5, in transition metals' compounds, were typically 16% too high (12 crystals), and static ones under 20 in those compounds were 13% off (10, mostly measured at room temperature)."}, "notes": ["In our tests on crystals that have gaps under 1.5 eV and no Pb or Bi, the electronic permittivity was up to 40% off.", "Our six compounds of Cu had electronic permittivities 15 to 38% too high.", "The indices and the reflectance, at normal incidence, hold well below the gap and above the vibrations, and the polarisability is by Clausius and Mossotti's relation. A single permittivity is a mean over directions, and the single index and the reflectance follow from the mean electronic permittivity. The principal indices are listed lowest first, and the birefringence is their spread.", "Tensors have x along a and y in the plane of a and b, and a Born tensor is that of the atom at its site's listed position, with a row for each direction of the field. An element's sites are numbered in the structure's order.", "The listed frequencies are harmonic, at Γ and transverse, with each degenerate set given once. Stability away from Γ wasn't calculated.", "The static permittivity is for a cell that keeps its shape, so it leaves out any part from a piezoelectric strain.", "The values leave out spin–orbit coupling.", "The remaining notes are on the crystal's structure and ground state.", "r²SCAN puts Cu's and Ag's filled d levels too high, so such a compound's gap is typically 0.6 to 1.1 eV too narrow, and can close."], "caution": "Some of these results are doubtful; see the notes after them.", "structure": {"cell": {"a": 7.799, "b": 8.202, "c": 5.62}, "sites": [["Cu", "2a", 0, 0, 0], ["Cu", "4c", 0.25, 0.25, 0.4624], ["V", "2a", 0, 0, 0.4808], ["Te", "4d", 0.2679, 0, 0.7401], ["S", "4e", 0, 0.2193, 0.2539]], "relaxed_in": "r²SCAN", "starting_structure": "a calculated one, made by putting other elements into a structure from the Materials Project or the Crystallography Open Database and relaxing it with the learned potential PET-OMat"}, "values": {"static_permittivity": 9.23, "electronic_permittivity": 8.73, "ionic_permittivity": 0.5, "refractive_index": 2.95, "principal_refractive_indices": [2.836, 2.883, 3.137], "birefringence": 0.301, "reflectance_below_the_gap": 0.244, "electronic_polarisability_Å3_per_formula_unit": 30.9, "static_permittivity_tensor": [[10.3, 0, 0], [0, 8.97, 0], [0, 0, 8.45]], "electronic_permittivity_tensor": [[9.84, 0, 0], [0, 8.31, 0], [0, 0, 8.04]], "born_charges_e": [{"site": "Cu1", "mean": 0.18, "tensor": [[0.26, 0, 0], [0, 0.19, 0], [0, 0, 0.09]]}, {"site": "Cu2", "mean": 0.2, "tensor": [[0.05, -0.02, 0], [-0.1, 0.29, 0], [0, 0, 0.27]]}, {"site": "V", "mean": 1.1, "tensor": [[1.02, 0, 0], [0, 1.11, 0], [0, 0, 1.18]]}, {"site": "Te", "mean": -0.23, "tensor": [[-0.87, 0, -1.0], [0, 0.39, 0], [-0.82, 0, -0.19]]}, {"site": "S", "mean": -0.62, "tensor": [[0.18, 0, 0], [0, -1.33, 1.06], [0, 1.06, -0.71]]}], "infrared_active_frequencies_cm-1": [71, 85, 128, 135, 153, 156, 158, 167, 173, 174, 181, 253, 271, 276, 300, 327, 418, 433], "permittivity_that_each_adds": [0.04, 0.02, 0.06, 0.06, 0.01, 0.02, 0.01, 0.02, 0.0, 0.09, 0.0, 0.0, 0.0, 0.02, 0.0, 0.02, 0.07, 0.08], "other_optical_frequencies_cm-1": [76, 157, 284], "highest_polar_longitudinal_frequency_cm-1": 439}, "ground_state": {"method": "r²SCAN", "program": "dft", "energy_above_hull_meV_per_atom": 5, "magnetic_order": "none"}, "notes_on_the_results": {"notes": ["The k-mesh may be coarse for the vibrations. It wasn't refined further, since a small error in their forces would change the static permittivity by under 4%.", "The least direct gap is only 1.10 eV in r²SCAN, whose gaps are usually too narrow, so the electronic permittivity and the figures that grow with it may be too large. In our tests r²SCAN's ε∞ was 7% above measurement in GaAs, but 29% in Cu₂O, whose band edge has d states.", "Of the 0.50 that the ions add to the mean permittivity, 0.09 comes from the vibration at 174 cm⁻¹ (kinetic energy 37% Cu, 33% V and 29% S), 0.08 from that at 433 cm⁻¹ (52% S and 47% V) and 0.07 from that at 418 cm⁻¹ (60% S and 38% V). The polar vibrations' mean frequency, weighted by what each adds and taken over inverse squares, is 148 cm⁻¹.", "The lowest optical vibration's kinetic energy is 51% Te and 45% Cu, and the highest one's 52% S and 47% V."]}, "run_times": {"this_property": ["r²SCAN DFPT Γ-point phonons, permittivity and Born charges with their ground state (8 atoms, 128 k-points, further k-points of its own for the field's response): 38 s on 16 vCPUs (AMD EPYC)."]}}